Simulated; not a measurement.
{"subject": "A step of wet etching: the Si–Si bond of SiF₃–SiH₂CH₃, attacked in water by F⁻, with 3 further water molecules", "context": "The cluster is a free molecule that stands for one site of carbon-doped silicon, with no lattice to hold it. The etchant is met in ammonium fluoride and buffered HF. Clusters and etchants are crossed systematically, so this needn't be a workable etch, and one step's rate isn't a film's etch rate.", "cluster_smiles": "C[SiH2:2][Si:1](F)(F)F", "etchant_smiles": "[F-:3]", "numbered_atoms": "1 is the centre, 2 leaves it, and 3 or an atom like it attacks. Protons on N, O, S and halogens are free to move, so the names are of the starting forms.", "total_charge": -1, "method": {"search": "A learned potential (OrbMol-v2), with a correction for the solvent that we fitted to DFT, searched at random for the complexes, intermediates and saddles, with protons passing directly or by way of the other molecules. It kept only paths on which the named etchant breaks the named bond, though a water may bind the centre too, and which leave the cluster's other bonds whole. So an attack by another of the molecules, on another bond or on a capping group may be faster. Most of that search ran on a quicker network that we taught to copy the potential, which then refined the lowest. All structures are closed shells, so no path by way of radicals, or of the solid's own electrons and holes, was searched.", "structures_and_vibrations": "B3LYP-D4 in PySCF, in a C-PCM continuum of water with SMD's radii (but at least 2 Å for metals), then converged the lowest candidates, followed each saddle downhill to both its ends by relaxations in short steps, and gave the vibrations, by differences of its forces. Its basis is def2-SVP on H to F, and def2-TZVP on heavier atoms without the main groups' f functions, with diffuse functions on N, chalcogens and halogens. Every structure, vibration and energy here is from DFT or beyond. ", "energies": "Final energies are single points by PySCF, in the def2-TZVPD basis with density fitting, in SMD's continuum of water at 25 °C, with SMD18's radii for Br and I and at least 2 Å for each metal. Elements past Kr have def2's scalar-relativistic core potentials, and there is no other relativity, no spin–orbit coupling and no counterpoise correction. The second continuum is C-PCM, with 1.2 times the van der Waals radii (1.32 Å for H, and at least 2.4 Å for metals) and no surface tensions. The values in a vacuum are on the same structures. There most ions with two or more negative charges don't bind their last electrons, which only the basis holds in. CCSD(T) is a composite estimate of its basis limit in a vacuum, with ωB97M-V's solvation energy added: Hartree–Fock in quadruple zeta, MP2's correlation extrapolated from triple and quadruple zeta (both by PySCF), and Psi4's DLPNO-CCSD(T) less its local MP2 in triple zeta, with its normal cut-offs, but for a tight one on pairs and looser ones on triples. The bases are jun-cc-pV(n+d)Z for H, B to F and Al to Cl, cc-pwCVnZ for the d block, and aug-cc-pwCVnZ less its highest diffuse shell for the heavier p block, with core potentials from Cu on. The d block's outer cores and the heavier p block's d shells are correlated, and other cores are frozen. On 14 small reactions of ours, the local approximation was 0.014 eV (0.6% of their mean size) from canonical CCSD(T) on average, and at most 0.04 eV (3%), and bound every complex a little too weakly.", "charges_and_bond_orders": "Charges, Wiberg's bond orders (both in intrinsic atomic orbitals) and frontier levels are ωB97M-V's in SMD. Atoms are numbered by their lines in that point's own structure, and angles are in degrees.", "free_energies": "A free energy adds to each method's energy the zero-point and thermal terms of a rigid rotor and harmonic oscillator, with Grimme's free-rotor entropy for soft modes, at 1 mol/L. Each state is the lowest arrangement that was found for it, with no symmetry number or entropy of conformers, so values are for one bond. Changes of conformer and of hydrogen bonds, the moves of protons away from an intermediate's centre or within the reactants' and products' complexes, and a metal's uptake of water are all taken to be fast.", "barriers_and_rates": "The barrier is the largest rise in free energy along the path, from the separate reactants, their complex, or any intermediate that is reached before that rise's top. B3LYP-D4, with estimated thermal terms, judges which minima off the path are so reached. But where such a minimum seemed deep enough to raise the barrier, and its way in lay within about 30 kJ/mol of that top, ωB97M-V at 25 °C settles it for all methods. Every method's barrier is along the path that is lowest by ωB97M-V, which needn't be its own lowest. Rates are Eyring's, with no tunnelling or recrossing. The continuum is that of pure water at 25 °C at every temperature, which is a rough stand-in for a hot or concentrated bath, and its own entropy is counted in the energy. Bringing molecules together costs a gas's entropy here, so a barrier from the separate reactants probably grows too fast with temperature, by roughly 15 kJ/mol in 100 K, and these rates give no reliable activation energy."}, "known_errors": "These calculations missed their check against measurements, in every method. On 31 measured rates of molecules in water, ωB97M-V's barriers are 13 kJ/mol (17%) off on average, which is over a hundredfold in rate. It orders 49 of 53 clearly different pairs of molecules' rates rightly, but its differences are about as far off as the measured ones are large. Against 19 etch rates of Si, Ge and their compounds, each taken as one site's barrier, it's 27 kJ/mol (30%) off, and orders only 16 of 21 clear pairs rightly, so it doesn't predict selectivities. Its 22 activation energies are 30 kJ/mol (51%) too low on average. No molecule tested an oxidation, fluoride's attack on Si, or any bond of Si or Ge but Si–O, and nothing tested HfO₂, ZrO₂, a low-k film or any III–V compound but AlN. For Si–Si and Si–H bonds, ωB97M-V's barriers are 4 kJ/mol (5%) off on average against five etch rates of silicon, in baths with no oxidant. In our own tests, three new searches in place of the one, with an earlier and less thorough way of following them up, moved 102 barriers by 4 kJ/mol (6%) on average, 13 of them by over 10, and by at most 26. Converging and vibrating the structures again in a triple-zeta basis on every atom moved 21 smaller cases' barriers by 1.2 kJ/mol (1.4%) on average, and by at most 4. The forces leave out the grid's response. Adding it, on a finer grid, moved 34 structures' free energies by 0.3 kJ/mol on average (0.4% of a typical barrier), and by at most 3.", "separate_reactants": {"about": "The zero of every level is the cluster alone at 1 mol/L, and the etchant together with its waters at 1 mol/L, each in the continuum.", "cluster": {"centre": "Si3", "centre's_charge": 1.68, "centre's_neighbours": [{"atoms": "Si3–Si2", "group": "SiH₂(C), which leaves", "length_ang": 2.337, "bond_order": 0.92, "charge": 0.59}, {"atoms": "Si3–F4", "group": "F", "length_ang": 1.607, "bond_order": 0.65, "charge": -0.58, "hydrogen_bonds_accepted": 0, "angle_from_the_leaving_atom": 114}, {"atoms": "Si3–F5", "group": "F", "length_ang": 1.607, "bond_order": 0.64, "charge": -0.58, "hydrogen_bonds_accepted": 0, "angle_from_the_leaving_atom": 114}, {"atoms": "Si3–F6", "group": "F", "length_ang": 1.607, "bond_order": 0.64, "charge": -0.58, "hydrogen_bonds_accepted": 0, "angle_from_the_leaving_atom": 114}], "highest_filled_eV": -10.921, "lowest_empty_eV": 0.886}, "etchant_with_its_waters": {"molecules": "F⁻ + 3 H₂O", "highest_filled_eV": -11.043, "imaginary_modes_counted_as_real_per_cm": ["44i"]}}, "mechanism": "associative: the centre takes a new group, and the bond breaks afterwards", "lowest_path_found": [{"point": "held point 1", "what": "No lower saddle was found for this part, in which Si3–F7 forms. In its place this is the structure relaxed with Si3–F7 held apart, from which DFT falls to the bonded side when it's let go.", "force_left_on_that_bond_eV_per_ang": 0.11, "free_energy_at_25_C_kJ_per_mol": {"ωB97M-V": 30.3, "PBE0-D3(BJ)": 34.0, "r²SCAN-D4": 28.1, "LC-ωPBE-D3(BJ)": 34.4, "CCSD(T)": 33.0, "ωB97M-V in C-PCM": 35.8}, "energy_without_thermal_terms_by_ωB97M-V_kJ_per_mol": -27.8, "centre": "Si3", "centre's_charge": 1.66, "centre's_neighbours": [{"atoms": "Si3–Si2", "group": "SiH₂(C), which leaves", "length_ang": 2.339, "bond_order": 0.92, "charge": 0.59}, {"atoms": "Si3–F4", "group": "F", "length_ang": 1.609, "bond_order": 0.64, "charge": -0.57, "hydrogen_bonds_accepted": 0, "angle_from_the_leaving_atom": 116}, {"atoms": "Si3–F5", "group": "F", "length_ang": 1.608, "bond_order": 0.64, "charge": -0.57, "hydrogen_bonds_accepted": 0, "angle_from_the_leaving_atom": 115}, {"atoms": "Si3–F6", "group": "F", "length_ang": 1.612, "bond_order": 0.64, "charge": -0.58, "hydrogen_bonds_accepted": 0, "angle_from_the_leaving_atom": 112}, {"atoms": "Si3–F7", "group": "F", "length_ang": 3.276, "bond_order": 0, "charge": -0.68, "hydrogen_bonds_accepted": 3, "angle_from_the_leaving_atom": 67}]}, {"point": "intermediate 1", "what": "an adduct", "molecules": "Si₂CH₅F₄⁻ + 3 H₂O", "free_energy_at_25_C_kJ_per_mol": {"ωB97M-V": -17.1, "PBE0-D3(BJ)": -10.8, "r²SCAN-D4": -17.1, "LC-ωPBE-D3(BJ)": -10.7, "CCSD(T)": -12.9, "ωB97M-V in C-PCM": -19.1}, "energy_without_thermal_terms_by_ωB97M-V_kJ_per_mol": -87.3, "centre": "Si3", "centre's_charge": 1.67, "centre's_neighbours": [{"atoms": "Si3–Si2", "group": "SiH₂(C), which leaves", "length_ang": 2.345, "bond_order": 0.89, "charge": 0.51}, {"atoms": "Si3–F4", "group": "F", "length_ang": 1.657, "bond_order": 0.57, "charge": -0.59, "hydrogen_bonds_accepted": 1, "angle_from_the_leaving_atom": 124}, {"atoms": "Si3–F5", "group": "F", "length_ang": 1.743, "bond_order": 0.46, "charge": -0.63, "hydrogen_bonds_accepted": 1, "angle_from_the_leaving_atom": 93}, {"atoms": "Si3–F6", "group": "F", "length_ang": 1.714, "bond_order": 0.49, "charge": -0.65, "hydrogen_bonds_accepted": 0, "angle_from_the_leaving_atom": 90}, {"atoms": "Si3–F7", "group": "F", "length_ang": 1.645, "bond_order": 0.59, "charge": -0.6, "hydrogen_bonds_accepted": 0, "angle_from_the_leaving_atom": 124}]}, {"point": "saddle 1", "what": "Between the two ends of its descents, Si3–O8 forms.", "unstable_mode_per_cm": "69i", "that_mode_mostly_changes": ["Si3–O8"], "free_energy_at_25_C_kJ_per_mol": {"ωB97M-V": 5.8, "PBE0-D3(BJ)": 17.9, "r²SCAN-D4": 6.9, "LC-ωPBE-D3(BJ)": 17.0, "CCSD(T)": 15.8, "ωB97M-V in C-PCM": 0.3}, "energy_without_thermal_terms_by_ωB97M-V_kJ_per_mol": -69.0, "centre": "Si3", "centre's_charge": 1.66, "centre's_neighbours": [{"atoms": "Si3–Si2", "group": "SiH₂(C), which leaves", "length_ang": 2.357, "bond_order": 0.87, "charge": 0.5}, {"atoms": "Si3–F4", "group": "F", "length_ang": 1.742, "bond_order": 0.46, "charge": -0.62, "hydrogen_bonds_accepted": 1, "angle_from_the_leaving_atom": 92}, {"atoms": "Si3–F5", "group": "F", "length_ang": 1.674, "bond_order": 0.55, "charge": -0.62, "hydrogen_bonds_accepted": 0, "angle_from_the_leaving_atom": 159}, {"atoms": "Si3–F6", "group": "F", "length_ang": 1.714, "bond_order": 0.49, "charge": -0.65, "hydrogen_bonds_accepted": 0, "angle_from_the_leaving_atom": 89}, {"atoms": "Si3–F7", "group": "F", "length_ang": 1.666, "bond_order": 0.55, "charge": -0.63, "hydrogen_bonds_accepted": 0, "angle_from_the_leaving_atom": 104}, {"atoms": "Si3–O8", "group": "OH₂", "length_ang": 2.482, "bond_order": 0.15, "charge": -0.77, "hydrogen_bonds_accepted": 0, "angle_from_the_leaving_atom": 83}]}, {"point": "intermediate 2", "what": "an adduct", "molecules": "Si₂CH₇OF₄⁻ + 2 H₂O", "free_energy_at_25_C_kJ_per_mol": {"ωB97M-V": 2.9, "PBE0-D3(BJ)": 14.1, "r²SCAN-D4": 2.5, "LC-ωPBE-D3(BJ)": 11.4, "CCSD(T)": 15.3, "ωB97M-V in C-PCM": -1.0}, "energy_without_thermal_terms_by_ωB97M-V_kJ_per_mol": -75.7, "centre": "Si3", "centre's_charge": 1.66, "centre's_neighbours": [{"atoms": "Si3–Si2", "group": "SiH₂(C), which leaves", "length_ang": 2.373, "bond_order": 0.84, "charge": 0.46}, {"atoms": "Si3–F4", "group": "F", "length_ang": 1.717, "bond_order": 0.49, "charge": -0.66, "hydrogen_bonds_accepted": 0, "angle_from_the_leaving_atom": 91}, {"atoms": "Si3–F5", "group": "F", "length_ang": 1.697, "bond_order": 0.51, "charge": -0.65, "hydrogen_bonds_accepted": 0, "angle_from_the_leaving_atom": 95}, {"atoms": "Si3–F6", "group": "F", "length_ang": 1.75, "bond_order": 0.45, "charge": -0.63, "hydrogen_bonds_accepted": 1, "angle_from_the_leaving_atom": 93}, {"atoms": "Si3–F7", "group": "F", "length_ang": 1.698, "bond_order": 0.52, "charge": -0.64, "hydrogen_bonds_accepted": 0, "angle_from_the_leaving_atom": 172}, {"atoms": "Si3–O9", "group": "OH₂", "length_ang": 2.049, "bond_order": 0.32, "charge": -0.71, "hydrogen_bonds_accepted": 0, "angle_from_the_leaving_atom": 90}]}, {"point": "saddle 2", "what": "Between the two ends of its descents, Si3–Si2 breaks and H18 moves from O9 to Si2.", "unstable_mode_per_cm": "1153i", "that_mode_mostly_changes": ["Si2–H18", "O9–H18"], "free_energy_at_25_C_kJ_per_mol": {"ωB97M-V": 82.7, "PBE0-D3(BJ)": 87.2, "r²SCAN-D4": 67.8, "LC-ωPBE-D3(BJ)": 99.1, "CCSD(T)": 95.4, "ωB97M-V in C-PCM": 75.1}, "energy_without_thermal_terms_by_ωB97M-V_kJ_per_mol": 19.4, "centre": "Si3", "centre's_charge": 1.96, "centre's_neighbours": [{"atoms": "Si3–Si2", "group": "SiH₂(C), which leaves", "length_ang": 2.962, "bond_order": 0.25, "charge": 0.28}, {"atoms": "Si3–F4", "group": "F", "length_ang": 1.661, "bond_order": 0.56, "charge": -0.61, "hydrogen_bonds_accepted": 0, "angle_from_the_leaving_atom": 83}, {"atoms": "Si3–F5", "group": "F", "length_ang": 1.667, "bond_order": 0.54, "charge": -0.63, "hydrogen_bonds_accepted": 0, "angle_from_the_leaving_atom": 86}, {"atoms": "Si3–F6", "group": "F", "length_ang": 1.692, "bond_order": 0.51, "charge": -0.61, "hydrogen_bonds_accepted": 1, "angle_from_the_leaving_atom": 84}, {"atoms": "Si3–F7", "group": "F", "length_ang": 1.641, "bond_order": 0.58, "charge": -0.61, "hydrogen_bonds_accepted": 0, "angle_from_the_leaving_atom": 176}, {"atoms": "Si3–O9", "group": "OH₂", "length_ang": 1.802, "bond_order": 0.47, "charge": -0.79, "hydrogen_bonds_accepted": 0, "angle_from_the_leaving_atom": 77}], "other_changing_bonds": [{"atoms": "Si2–H18", "length_ang": 1.979, "bond_order": 0.37}, {"atoms": "O9–H18", "length_ang": 1.161, "bond_order": 0.44}], "other_imaginary_modes_counted_as_real_per_cm": ["13i"]}, {"point": "the products' complex", "molecules": "SiHOF₄⁻ + SiCH₆ + 2 H₂O", "free_energy_at_25_C_kJ_per_mol": {"ωB97M-V": -135.4, "PBE0-D3(BJ)": -110.0, "r²SCAN-D4": -132.0, "LC-ωPBE-D3(BJ)": -117.2, "CCSD(T)": -132.0, "ωB97M-V in C-PCM": -140.3}, "energy_without_thermal_terms_by_ωB97M-V_kJ_per_mol": -202.0, "centre": "Si3", "centre's_charge": 2.04, "centre's_neighbours": [{"atoms": "Si3–Si2", "group": "SiH₃(C), which leaves", "length_ang": 4.323, "bond_order": 0, "charge": 0.8}, {"atoms": "Si3–F4", "group": "F", "length_ang": 1.641, "bond_order": 0.59, "charge": -0.61, "hydrogen_bonds_accepted": 0}, {"atoms": "Si3–F5", "group": "F", "length_ang": 1.641, "bond_order": 0.58, "charge": -0.61, "hydrogen_bonds_accepted": 0}, {"atoms": "Si3–F6", "group": "F", "length_ang": 1.69, "bond_order": 0.52, "charge": -0.65, "hydrogen_bonds_accepted": 0}, {"atoms": "Si3–F7", "group": "F", "length_ang": 1.725, "bond_order": 0.48, "charge": -0.62, "hydrogen_bonds_accepted": 1}, {"atoms": "Si3–O9", "group": "OH", "length_ang": 1.644, "bond_order": 0.75, "charge": -0.94, "hydrogen_bonds_accepted": 0}]}], "barrier": {"at_25_C_kJ_per_mol": {"ωB97M-V": 99.8, "PBE0-D3(BJ)": 98.0, "r²SCAN-D4": 84.9, "LC-ωPBE-D3(BJ)": 109.9, "CCSD(T)": 108.3, "ωB97M-V in C-PCM": 94.2}, "range_over_the_methods_kJ_per_mol": 25.0, "that_range_as_percent_of_ωB97M-V's_barrier": 25, "by_ωB97M-V_it_runs": "from intermediate 1 to saddle 2", "its_parts_by_ωB97M-V_kJ_per_mol": {"energy_in_a_vacuum": 102.8, "the_continuum": 3.9, "zero_point_energy": -10.9, "thermal_enthalpy": -4.4, "minus_T_times_entropy": 8.3}, "the_same_rise_by_the_structures'_B3LYP-D4_kJ_per_mol": 116.1}, "rates": [{"celsius": 25, "barrier_by_ωB97M-V_kJ_per_mol": 99.8, "log10_of_the_rate_per_second_with_1_mol_per_L_of_etchant": {"ωB97M-V": -4.7, "PBE0-D3(BJ)": -4.4, "r²SCAN-D4": -2.1, "LC-ωPBE-D3(BJ)": -6.5, "CCSD(T)": -6.2, "ωB97M-V in C-PCM": -3.7}, "log10_of_the_dilute_rate_constant_from_the_separate_reactants_by_ωB97M-V_L_per_mol_s": -1.7}, {"celsius": 80, "barrier_by_ωB97M-V_kJ_per_mol": 101.0, "log10_of_the_rate_per_second_with_1_mol_per_L_of_etchant": {"ωB97M-V": -2.1, "PBE0-D3(BJ)": -1.8, "r²SCAN-D4": 0.1, "LC-ωPBE-D3(BJ)": -3.6, "CCSD(T)": -3.3, "ωB97M-V in C-PCM": -1.2}}], "no_reactants'_complex": "By ωB97M-V at 25 °C, the lowest that was found lies above both the separate reactants and a saddle or held point that leads on from it, so it's left out, and the path starts from the separate reactants.", "other_minima": [{"point": "intermediate 3", "what": "an adduct", "molecules": "Si₂CH₆OF₃⁻ + HF + 2 H₂O", "free_energy_at_25_C_kJ_per_mol": {"ωB97M-V": 6.9, "PBE0-D3(BJ)": 7.2, "r²SCAN-D4": 3.2, "LC-ωPBE-D3(BJ)": 8.7, "CCSD(T)": 13.6, "ωB97M-V in C-PCM": -1.3}, "energy_without_thermal_terms_by_ωB97M-V_kJ_per_mol": -66.5, "centre": "Si3", "centre's_charge": 1.63, "centre's_neighbours": [{"atoms": "Si3–Si2", "group": "SiH₂(C), which leaves", "length_ang": 2.345, "bond_order": 0.88, "charge": 0.51}, {"atoms": "Si3–F4", "group": "F", "length_ang": 1.737, "bond_order": 0.47, "charge": -0.66, "hydrogen_bonds_accepted": 0, "angle_from_the_leaving_atom": 90}, {"atoms": "Si3–F5", "group": "F", "length_ang": 1.748, "bond_order": 0.45, "charge": -0.63, "hydrogen_bonds_accepted": 1, "angle_from_the_leaving_atom": 93}, {"atoms": "Si3–F6", "group": "F", "length_ang": 1.653, "bond_order": 0.58, "charge": -0.61, "hydrogen_bonds_accepted": 0, "angle_from_the_leaving_atom": 121}, {"atoms": "Si3–O9", "group": "OH", "length_ang": 1.688, "bond_order": 0.68, "charge": -0.88, "hydrogen_bonds_accepted": 1, "angle_from_the_leaving_atom": 125}]}], "net_reaction": {"about": "That bond's reaction with the neutral reagent, between separate molecules in the continuum with no explicit water, each at 1 mol/L but for water, which is pure. Against eight measured equilibria, ωB97M-V's net reactions are 28 kJ/mol (109%) too favourable for the four in which HF replaces a borate's OH, and 6 (47%) off on average for the rest. Against the NBS tables (Wagman et al., J. Phys. Chem. Ref. Data 11, Suppl. 2, 1982), ωB97M-V in SMD hydrates a lone HF 14 kJ/mol (43%) too weakly, and a water 4 kJ/mol (16%) too strongly, which by itself makes the side with HF too high.", "smiles": "C[SiH2][Si](F)(F)F + F >> C[SiH3] + F[Si](F)(F)F", "free_energy_at_25_C_kJ_per_mol": {"ωB97M-V": -129.9, "PBE0-D3(BJ)": -111.7, "r²SCAN-D4": -131.9, "LC-ωPBE-D3(BJ)": -114.3, "CCSD(T)": -133.0, "ωB97M-V in C-PCM": -132.8}, "energy_without_thermal_terms_by_ωB97M-V_kJ_per_mol": -122.5}, "other_saddles_or_held_points": {"about": "These are the structures' own B3LYP-D4 energies, with no thermal terms, above the separate reactants. None is on the paths above.", "list": [{"between": ["the reactants' complex", "intermediate 3"], "is_a_saddle": true, "energy_kJ_per_mol": -25.6, "changing_bonds_ang": ["Si–O 2.40", "F–H 1.46", "O–H 1.02"]}, {"between": ["intermediate 3", "an adduct"], "is_a_saddle": true, "energy_kJ_per_mol": -2.7, "changing_bonds_ang": ["Si–F 2.04", "F–H 1.27", "O–H 1.10"]}, {"between": ["the products' complex", "an adduct"], "is_a_saddle": true, "energy_kJ_per_mol": 63.5, "changing_bonds_ang": ["Si–Si 2.95", "Si–H 2.10", "O–H 1.07", "O–H 1.06", "O–H 1.44"]}]}, "starts_in_the_search": 7635, "series": ["SiF₃ bound to a substituted Si, in which what changes is the group that leaves", "SiF₃–SiH₂CH₃ with each etchant"], "structures_ang": {"the separate cluster": ["C 1.265 -0.361 1.162", "Si 0.068 0.834 0.375", "Si -1.161 -0.265 -1.282", "F -2.265 0.652 -2.006", "F -0.260 -0.838 -2.483", "F -1.983 -1.541 -0.752", "H 1.856 0.158 1.933", "H 0.724 -1.195 1.637", "H 1.955 -0.772 0.408", "H -0.937 1.368 1.327", "H 0.738 1.961 -0.320"], "held point 1": ["C -0.974 1.987 0.488", "Si -1.402 0.739 -0.831", "Si -1.729 -1.369 0.126", "F -1.022 -2.609 -0.617", "F -1.283 -1.502 1.665", "F -3.284 -1.793 0.155", "F 1.408 -0.424 0.108", "O 1.377 -0.387 2.694", "O 2.436 1.740 -0.888", "O 1.845 -2.271 -1.654", "H -1.791 2.057 1.223", "H -0.835 2.979 0.028", "H -0.049 1.703 1.007", "H -0.401 0.602 -1.911", "H -2.715 1.054 -1.455", "H 0.492 -0.709 2.922", "H 1.389 -0.407 1.696", "H 1.829 2.029 -1.584", "H 2.019 0.914 -0.515", "H 1.015 -2.767 -1.691", "H 1.673 -1.566 -0.968"], "intermediate 1": ["C 0.636 0.440 -2.159", "Si 0.570 1.632 -0.713", "Si 1.415 0.813 1.316", "F 0.503 0.019 2.448", "F 1.813 -0.737 0.624", "F 1.038 2.301 2.077", "F 2.983 0.962 1.791", "O -0.043 -2.625 -0.009", "O -2.373 0.194 2.128", "O -2.346 -1.159 -0.301", "H 1.672 0.116 -2.346", "H 0.031 -0.456 -1.948", "H 0.249 0.912 -3.076", "H -0.837 2.070 -0.480", "H 1.334 2.871 -1.046", "H 0.241 -3.045 -0.835", "H -1.513 -1.692 -0.252", "H -1.436 0.181 2.384", "H -2.383 -0.259 1.253", "H 0.661 -1.974 0.198", "H -2.215 -0.563 -1.054"], "saddle 1": ["C 1.538 -0.616 -1.469", "Si 0.859 1.130 -1.287", "Si -1.419 1.311 -0.713", "F -1.584 -0.415 -0.548", "F -2.778 1.448 0.255", "F -1.243 3.013 -0.615", "F -2.193 1.334 -2.188", "O -0.530 1.291 1.604", "O 1.034 -0.872 2.232", "O -0.600 -2.539 0.799", "H 2.583 -0.605 -1.819", "H 1.504 -1.146 -0.505", "H 0.938 -1.191 -2.193", "H 1.065 1.840 -2.593", "H 1.722 1.871 -0.317", "H 0.043 0.523 1.854", "H -1.339 1.173 2.125", "H 0.979 -1.093 3.174", "H 0.504 -1.569 1.771", "H -0.970 -1.802 0.266", "H -0.112 -3.085 0.165"], "intermediate 2": ["C 1.498 -1.660 0.531", "Si 1.028 -0.863 -1.115", "Si -1.270 -0.342 -1.398", "F -1.011 -0.020 -3.065", "F -1.761 -1.942 -1.674", "F -1.596 -0.479 0.315", "F -2.851 0.252 -1.574", "O -0.686 0.515 2.637", "O -0.861 1.639 -1.073", "O 0.638 2.263 1.019", "H 1.337 -0.954 1.360", "H 0.873 -2.548 0.721", "H 2.555 -1.974 0.548", "H 1.926 0.325 -1.303", "H 1.455 -1.808 -2.200", "H -1.036 0.071 1.833", "H -0.126 -0.150 3.066", "H -0.271 1.870 -0.292", "H -1.679 2.150 -0.956", "H 1.565 2.001 0.908", "H 0.273 1.653 1.710"], "saddle 2": ["C 1.394 -0.349 -2.566", "Si -0.381 0.296 -2.352", "Si -0.440 1.514 0.348", "F 0.684 2.548 -0.303", "F -1.676 2.467 -0.239", "F 0.798 0.410 0.676", "F -0.510 2.080 1.887", "O -1.097 -1.957 1.955", "O -1.640 0.176 0.475", "O 1.359 -1.135 2.876", "H 1.667 -0.504 -3.623", "H 2.115 0.359 -2.127", "H 1.513 -1.311 -2.039", "H -1.248 -0.649 -3.154", "H -0.477 1.558 -3.170", "H -0.251 -1.753 2.423", "H -1.764 -2.047 2.653", "H -1.316 0.022 -0.629", "H -1.389 -0.631 1.029", "H 1.305 -0.457 2.173", "H 1.355 -0.635 3.707"], "the products' complex": ["C 1.469 -1.141 0.842", "Si 0.486 -0.924 2.417", "Si -2.187 -0.375 -0.937", "F -3.263 -0.049 -2.132", "F -1.584 -1.900 -0.888", "F -3.462 -0.859 0.060", "F -0.927 0.028 -2.045", "O 1.635 0.930 -2.183", "O -1.734 0.778 0.143", "O 0.498 2.375 -0.115", "H 0.952 -0.676 -0.009", "H 1.610 -2.211 0.620", "H 2.463 -0.674 0.941", "H 0.291 0.512 2.747", "H 1.200 -1.552 3.564", "H 0.773 0.464 -2.194", "H 2.262 0.282 -1.827", "H -0.851 -1.565 2.319", "H -0.938 1.327 -0.049", "H 0.289 3.267 -0.428", "H 1.019 1.963 -0.845"], "intermediate 3": ["C 1.584 -1.611 -1.389", "Si 0.036 -0.890 -2.171", "Si -1.698 -0.339 -0.691", "F -2.549 0.438 -1.991", "F -0.914 -1.133 0.654", "F -2.986 -1.352 -0.478", "F -0.113 3.350 3.482", "O 1.297 -0.531 2.105", "O -1.756 1.074 0.231", "O 0.440 2.004 1.544", "H 2.332 -1.871 -2.156", "H 1.345 -2.521 -0.817", "H 2.039 -0.884 -0.698", "H -0.505 -1.855 -3.177", "H 0.404 0.331 -2.948", "H 0.546 -0.858 1.563", "H 2.090 -0.795 1.615", "H 0.111 2.774 2.677", "H -2.200 1.805 -0.226", "H -0.377 1.711 1.066", "H 0.874 1.153 1.806"]}, "run_times": ["search by a learned potential (OrbMol-v2) plus a model of solvation, 3 runs (10 to 21 atoms): 44 to 1,163 s each on 16 vCPUs (AMD EPYC, Intel Xeon).", "convergence of saddles, with the descents to their ends, by B3LYP-D4 in C-PCM water, in PySCF, 7 runs (21 atoms): 214 to 893 s each on 8 vCPUs (AMD EPYC).", "relaxation of the lowest candidates by B3LYP-D4 in C-PCM water, in PySCF, 5 runs (21 atoms): 264 to 389 s each on 8 vCPUs (AMD EPYC).", "vibrations by B3LYP-D4 in C-PCM water, in PySCF, 8 runs (21 atoms): 371 to 584 s each on 16 vCPUs (AMD EPYC, Intel Xeon).", "def2-TZVPD single points in PySCF, in four functionals in SMD water, and in ωB97M-V also in C-PCM and a vacuum, 15 runs (2 to 21 atoms): 11 to 732 s each on 4 vCPUs (AMD EPYC, Intel Xeon).", "relaxation of the lowest candidates by B3LYP-D4 in C-PCM water, in PySCF, 5 runs (2 to 11 atoms): 12 to 149 s each on 4 vCPUs (AMD EPYC, Intel Xeon).", "vibrations by B3LYP-D4 in C-PCM water, in PySCF, 5 runs (2 to 11 atoms): 7 to 185 s each on 4 vCPUs (AMD EPYC, Intel Xeon).", "search by a learned potential (OrbMol-v2) plus a model of solvation, 3 runs (2 to 8 atoms): 11 to 22 s each on 4 vCPUs (AMD EPYC, Intel Xeon)."]}